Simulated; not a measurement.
{"material": "amorphous Sb₁₅Te₈₅", "family": "chalcogenide glasses", "design": {"Ge": 0, "As": 0, "Sb": 15, "Si": 0, "Ga": 0, "chalcogens": {"Te": 100}}, "nominal_atomic_percent": {"Sb": 15, "Te": 85.0}, "method": "One small cell of this glass, which a learned potential quenched from the melt. r²SCAN-D3 in the DFT code relaxed the atoms without spin, in a cell whose volume the potential had set, and HSE06 was run on the result. A gap lies between a cell's highest filled and lowest empty levels at Γ. The gap without tail states leaves about four orbitals per hundred atoms out of each band. The formation energy is from the elements' crystals, with no correction. The quench is many orders of magnitude faster than any real melt's, and the glass has no hydrogen or pores, so a deposited film may be denser or lighter. This composition may crystallise or unmix when it is really melted. In tests r²SCAN-D3 lowered the potential's resting cells by 20 to 75 meV/atom, so the potential's structures are approximate. No glass with Sb and without Ge was compared with measurements. In such selenides this potential has given Sb four Se at 2.72 Å, where measured Ge–Ga–Sb–Se glasses have three at 2.58 Å, so this network may be its artefact.", "check_against_measurements": "None of these values has been checked against measurements.", "atoms_in_the_cell": {"Sb": 12, "Te": 68}, "shows_crystalline_order": false, "formation_energy_ev_per_atom": 0.058, "r2scan_gap_ev": 0.205, "r2scan_gap_without_tail_states_ev": 0.719, "hse06_gap_ev": 0.301, "hse06_gap_without_tail_states_ev": 0.955, "relaxation": {"converged": true, "steps": 10, "energy_change_ev": -2.81, "largest_force_left_ev_per_angstrom": 0.054}, "structure_from_the_learned_potential": {"cubic_cell_side_angstrom": 14.048, "positions_angstrom": {"Sb": [[9.219, 6.381, 10.153], [6.167, 2.623, 13.782], [0.91, 13.204, 6.403], [5.196, 5.343, 10.022], [1.902, 2.733, 7.36], [5.6, 9.367, 11.639], [11.403, 0.799, 7.886], [4.152, 12.21, 0.662], [3.908, 1.405, 2.974], [13.616, 6.618, 9.878], [11.369, 13.265, 3.702], [10.768, 1.71, 12.12]], "Te": [[11.973, 9.184, 4.73], [3.777, 8.73, 3.472], [8.626, 14.006, 8.11], [3.823, 11.726, 11.591], [11.251, 14.023, 0.439], [1.065, 6.662, 5.813], [9.367, 3.533, 9.628], [13.177, 3.786, 8.88], [6.819, 10.045, 9.061], [3.442, 1.143, 0.111], [0.605, 0.763, 3.592], [9.825, 2.791, 2.04], [11.272, 10.585, 2.477], [4.571, 9.513, 7.404], [0.766, 6.06, 1.141], [0.675, 3.396, 4.844], [8.859, 10.443, 13.184], [4.79, 9.284, 0.932], [12.836, 9.726, 10.754], [8.716, 11.429, 6.493], [10.861, 1.999, 5.123], [5.438, 4.803, 4.886], [7.315, 6.854, 8.013], [7.095, 12.504, 0.441], [2.149, 7.016, 12.414], [0.056, 2.281, 0.798], [11.998, 13.504, 10.605], [12.128, 12.444, 6.488], [4.457, 12.74, 3.522], [4.531, 1.811, 6.262], [12.142, 5.781, 12.139], [11.479, 7.259, 8.014], [9.311, 8.472, 5.293], [10.502, 10.015, 9.192], [6.578, 2.744, 10.022], [0.878, 0.326, 10.433], [0.668, 8.965, 1.628], [4.46, 13.101, 6.738], [3.014, 4.194, 11.567], [8.514, 12.727, 4.011], [1.274, 9.74, 13.089], [9.811, 5.867, 4.182], [3.475, 8.133, 10.127], [3.716, 1.547, 10.281], [6.908, 5.97, 2.725], [1.275, 10.736, 5.06], [7.997, 1.385, 5.466], [6.736, 1.86, 2.385], [8.05, 8.441, 1.198], [8.954, 3.958, 13.692], [13.476, 12.485, 13.637], [0.766, 12.072, 2.088], [6.937, 6.376, 12.112], [4.858, 5.519, 0.772], [11.297, 8.465, 12.888], [9.192, 12.199, 10.677], [11.703, 4.791, 6.562], [7.651, 4.337, 6.59], [5.97, 9.56, 4.946], [5.312, 13.103, 9.57], [2.877, 5.388, 7.525], [2.911, 4.837, 2.729], [12.406, 4.182, 1.884], [13.489, 2.916, 12.0], [10.467, 7.086, 1.482], [7.401, 0.315, 12.447], [1.142, 11.907, 9.014], [1.018, 9.098, 7.339]]}}, "structure_relaxed_by_dft": {"cubic_cell_side_angstrom": 14.048, "positions_angstrom": {"Sb": [[9.244, 6.539, 10.111], [6.208, 2.713, 13.774], [0.948, 13.014, 6.471], [5.19, 5.36, 10.137], [1.939, 2.576, 7.382], [5.536, 9.328, 11.558], [11.436, 0.72, 7.948], [4.42, 12.421, 0.446], [3.903, 1.387, 2.992], [13.559, 6.614, 10.015], [11.522, 13.348, 3.678], [10.63, 1.838, 12.227]], "Te": [[11.913, 9.303, 4.89], [3.566, 8.653, 3.241], [8.614, 0.065, 8.154], [3.673, 11.747, 11.604], [11.118, 14.005, 0.477], [1.176, 6.468, 5.83], [9.422, 3.702, 9.685], [13.251, 3.903, 8.858], [6.603, 10.37, 9.044], [3.593, 1.139, 14.039], [0.734, 0.61, 3.375], [9.904, 2.897, 2.178], [11.863, 10.701, 2.499], [4.396, 9.633, 7.203], [0.924, 5.745, 0.932], [0.341, 3.001, 5.094], [8.565, 10.425, 13.305], [4.923, 9.141, 0.907], [12.693, 9.793, 10.954], [8.64, 11.537, 6.352], [10.882, 2.159, 5.226], [5.532, 5.189, 4.956], [7.21, 7.037, 8.224], [7.477, 12.754, 0.41], [2.269, 6.823, 12.348], [0.123, 2.338, 0.764], [11.833, 13.498, 10.58], [12.056, 12.391, 6.48], [4.406, 12.631, 3.465], [4.518, 1.702, 6.137], [12.166, 5.882, 12.383], [11.429, 7.256, 8.172], [9.299, 8.585, 5.561], [10.412, 10.022, 9.26], [6.668, 2.717, 9.976], [0.536, 0.15, 10.344], [0.617, 8.508, 1.416], [4.314, 12.937, 6.608], [3.177, 4.126, 11.853], [8.642, 12.697, 3.906], [1.31, 9.729, 13.052], [9.603, 5.996, 4.185], [3.47, 8.02, 10.088], [3.717, 1.597, 10.124], [7.093, 5.723, 2.549], [1.35, 10.536, 5.05], [8.144, 1.719, 5.669], [6.739, 1.785, 2.324], [7.944, 8.492, 1.502], [9.111, 4.017, 13.78], [13.212, 12.261, 13.792], [1.351, 12.353, 1.597], [6.819, 6.489, 12.188], [4.923, 5.49, 0.58], [11.181, 8.491, 12.995], [8.906, 12.098, 10.556], [11.775, 4.904, 6.568], [7.574, 4.536, 6.725], [5.853, 9.323, 4.868], [5.05, 13.185, 9.544], [3.211, 5.218, 7.312], [3.063, 4.801, 2.598], [12.418, 4.072, 2.028], [13.446, 2.868, 11.997], [10.609, 7.349, 1.868], [7.434, 0.538, 12.173], [1.067, 11.763, 9.012], [0.704, 8.799, 7.224]]}}, "run_times": ["a learned potential's quench at 0.5 K/ps in LAMMPS, 4 melts to a run, 4 runs (400 atoms): 5,331 to 6,943 s each on 4 vCPUs (AMD EPYC).", "a learned potential's quench of 6 small cells in LAMMPS (80 atoms): 369 s on 4 vCPUs (AMD EPYC).", "r²SCAN-D3 relaxation, 6 runs (80 atoms): 99 to 396 s each on 16 vCPUs (AMD EPYC, Intel Xeon).", "r²SCAN-D3 single point, 6 runs (80 atoms): 9 to 39 s each on 16 vCPUs (AMD EPYC, Intel Xeon).", "HSE06 single point, 6 runs (80 atoms): 27 to 55 s each on 16 vCPUs (AMD EPYC, Intel Xeon)."]}